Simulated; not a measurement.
{"formula": "Au2SnSb", "space_group": "P4/mmm", "property": "Mössbauer parameters", "of": {"nucleus": "119Sn"}, "method": {"name": "r²SCAN", "program": "dft", "known_error": "In our tests its isomer shifts missed 27 measured ones by 0.12 mm/s on average, and its splittings were typically a quarter off, and too large for tin(II)."}, "notes": ["The parameters are for atoms at rest. Velocities are for the γ ray of 23.87 keV. The splitting has the sign of eQVzz, for the excited level's tabulated quadrupole moment Q of −132 mb (Stone, IAEA, INDC(NDS)-0833, 2021).", "The isomer shift is against CaSnO₃ or SnO₂, from the density at the nucleus by a straight line that is fitted to the measured shifts of 27 sites. How well it ranks similar crystals hasn't been tested.", "Spin–orbit coupling is left out, which can move the gradients at and beside Au, Sn and Sb. In our tests it moved some heavy elements' by next to nothing, and Bi's in Bi₂Se₃ by over half."], "values": {"sites": {"Sn": {"isomer_shift_mm_per_s": 2.46, "quadrupole_splitting_mm_per_s": -0.1, "Vzz_1e21_V_per_m2": 1.21, "asymmetry": 0, "Vzz_axis": "along c (towards a neighbouring Au)"}}}, "structure": {"cell": {"a": 4.025, "c": 5.704}, "sites": [["Au", "1a", 0, 0, 0], ["Au", "1d", 0.5, 0.5, 0.5], ["Sn", "1b", 0, 0, 0.5], ["Sb", "1c", 0.5, 0.5, 0]], "relaxed_in": "r²SCAN", "starting_structure": "a calculated one from the Alexandria database"}, "ground_state": {"method": "r²SCAN", "program": "dft", "energy_above_hull_meV_per_atom": 30, "magnetic_order": "none"}, "notes_on_the_results": {"notes": ["At Sn, a coarser mesh of k-points changes the quadrupole splitting by 0.01 mm/s.", "By Löwdin's projections, Sn's valence shell holds 1.75 s and 2.58 p electrons, of which the p orbital along the axis of Vzz holds 0.86 electrons, and the two across it 0.86 each on average. These counts move charge from anions to cations, so they compare only between sites with like neighbours, and to about 0.03 electron. In our tests an imbalance of under 0.2 electron followed the gradient poorly. In a few test crystals an s electron was worth about +3.6 mm/s of shift, and a p electron −0.4.", "The remaining notes are on the crystal's structure and ground state.", "The crystal's relaxation began in space group Pmc2_1 with 8 atoms in the primitive cell, and ended within 0.03 Å of the higher symmetry of space group P4/mmm."]}, "run_times": {"this_property": ["r²SCAN single point with electric field gradients (4 atoms, 10,976 k-points): 17 s on 16 vCPUs (AMD EPYC).", "r²SCAN single point with electric field gradients (4 atoms, 4,000 k-points): 26 s on 4 vCPUs (AMD EPYC).", "r²SCAN single point (4 atoms, 2,268 k-points): 26 s on 4 vCPUs (AMD EPYC).", "Together these used 8.0 vCPU-minutes."]}}